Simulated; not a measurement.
{"material": "amorphous Si₃₈H₃₅C₂₇ at 2.136 g/cm³", "family": "covalent amorphous films", "design": {"base": "Si", "second": "H", "second_percent": 35, "third": "C", "third_percent": 27, "fourth": null, "fourth_percent": 0, "packing": 95}, "nominal_atomic_percent": {"C": 27.0, "H": 35.0, "Si": 38.0}, "method": "One cell of this glass, which learned potentials quenched from the melt and DFT then relaxed. One cell's values scatter about the glass's. Springs hindered gas molecules from forming while it was hot, and where there is Si they also hinder any O from bonding to C or H. The density is an input. So fast a quench leaves far more dangling bonds than a real film has, and the composition may really crystallise or unmix. VASP then calculated the cells in r²SCAN+rVV10 at one k-point, without spin. A cell counts as relaxed if no force is over 0.15 eV/Å. A learned potential proposes how the ions follow a strain or a field, and directions in which it slides are pinned. That can leave one cell's modulus a fifth too high. The moduli are Voigt's averages, an upper bound. Neighbours are counted within 0.4 Å of the sum of their covalent radii but not across four-membered rings, and their means are over the atoms other than hydrogen. The mean bond length averages each kind of bond's median, and leaves out bonds to hydrogen. The formation energy is from the elements' crystals and molecules, whose runs had their own cutoff and k-meshes, with no correction. The electrons' responses are plain r²SCAN's. The spectrum is of independent electrons on a finer mesh, with the empty bands raised by HSE06's shift. The index is at 633 nm, from ε∞ in a finite field, with that spectrum's dispersion. A defect's absorption can pull a cell's index below √ε∞.", "check_against_measurements": {"summary": "Against measurements on deposited films, at their measured densities, this method's mean error, and its root-mean-square error in a change, were: Young's modulus 15% high and 31% (9 cases, and 4 with no value); index 31% high and 76% (10 cases, and 7 with no value); dielectric constant κ 4% low and 23% (13 cases, and 1 with no value). Over amorphous materials of all sorts, they were 1% high and 2% for 50 bond lengths, and 1% high and 13% for 53 coordination numbers. The index did no better than predicting no change. No formation energy or thermal conductivity was compared.", "properties": {"Young's modulus": {"bar": "missed, with an error in a change of 31%, against a bar of 22% and 143% for predicting no change", "least_change_taken_as_resolved": "37%"}, "dielectric constant κ": {"bar": "missed, with an error in a change of 23%, against a bar of 15% and 40% for predicting no change", "least_change_taken_as_resolved": "27%"}, "mean bond length": {"bar": "missed, with an error in a change of 2.7% among films, against a bar of 2% and 22% for predicting no change", "least_change_taken_as_resolved": "4%"}, "mean coordination number": {"bar": "missed, with an error in a change of 13% (15% among films), against a bar of 10% and 69% for predicting no change", "least_change_taken_as_resolved": "17%"}}, "failed": {"refractive index": "an error in a change of 76%, against a bar of 3.5% and 18% for predicting no change"}}, "caution": "Some of these results are doubtful; see the notes after them.", "atoms_in_the_cell": {"C": 36, "H": 46, "Si": 50}, "density_g_per_cm3": 2.136, "youngs_modulus_gpa": 110.329, "mean_coordination": 3.988, "mean_bond_length_angstrom": 1.91, "formation_energy_ev_per_atom": 0.064, "pressure_gpa": -0.601, "static_dielectric_constant": 8.547, "refractive_index": 2.382, "bulk_modulus_gpa": 64.092, "shear_modulus_gpa": 45.474, "electronic_dielectric_constant": 5.468, "hse06_gap_between_levels_at_gamma_ev": 1.168, "failures": [], "structure_from_the_learned_potential": {"cubic_cell_side_angstrom": 11.354, "positions_angstrom": {"C": [[6.871, 5.356, 11.349], [4.39, 10.022, 0.585], [5.982, 1.237, 1.909], [5.803, 0.584, 5.105], [7.327, 7.003, 5.754], [3.417, 10.769, 6.603], [7.778, 9.928, 5.638], [10.454, 10.631, 4.445], [6.202, 9.583, 2.804], [6.215, 0.253, 8.136], [2.059, 7.793, 6.747], [6.223, 6.811, 2.817], [1.352, 5.472, 1.51], [5.409, 4.255, 9.303], [8.963, 8.123, 3.425], [7.607, 8.242, 0.344], [7.49, 2.125, 10.582], [5.093, 7.635, 10.139], [1.545, 9.542, 4.606], [2.22, 8.028, 11.273], [10.322, 1.746, 8.731], [5.935, 9.014, 7.586], [8.821, 0.895, 6.643], [3.196, 7.856, 2.506], [4.586, 1.353, 10.475], [4.172, 5.566, 0.675], [7.893, 7.032, 8.806], [0.332, 10.283, 7.443], [10.156, 8.041, 6.55], [11.111, 7.658, 9.213], [8.835, 9.934, 8.805], [0.262, 4.516, 9.814], [6.764, 10.659, 11.018], [4.954, 6.509, 7.365], [3.324, 10.026, 9.131], [4.739, 8.724, 4.963]], "H": [[1.303, 2.03, 10.075], [3.75, 4.564, 0.702], [8.85, 10.524, 2.287], [0.869, 4.187, 3.931], [6.727, 2.653, 6.707], [1.247, 2.933, 7.818], [3.361, 0.482, 4.051], [2.201, 2.947, 2.398], [2.855, 7.145, 9.041], [1.869, 10.172, 1.689], [7.163, 2.654, 3.92], [2.943, 3.538, 10.107], [8.304, 0.747, 3.929], [10.347, 4.576, 0.899], [1.025, 0.419, 2.699], [7.863, 3.276, 1.697], [8.705, 3.581, 7.321], [0.498, 7.855, 2.676], [9.707, 0.583, 10.98], [10.966, 9.615, 1.95], [9.445, 6.285, 10.952], [9.618, 10.105, 0.088], [3.531, 2.065, 5.855], [3.153, 4.818, 3.51], [4.28, 3.216, 1.126], [0.747, 3.018, 0.614], [6.572, 4.633, 4.572], [0.309, 9.831, 10.699], [10.716, 2.94, 6.232], [5.102, 3.919, 6.514], [1.945, 0.898, 8.43], [10.913, 7.872, 0.551], [3.279, 1.16, 1.555], [9.928, 2.887, 11.182], [2.516, 5.284, 7.948], [2.198, 0.107, 11.106], [3.722, 2.466, 8.103], [10.543, 5.712, 3.631], [0.553, 6.078, 1.951], [8.197, 4.328, 9.282], [8.666, 1.085, 1.508], [9.08, 5.962, 1.752], [1.21, 0.927, 5.05], [5.89, 4.18, 2.313], [2.253, 5.364, 5.588], [4.804, 2.75, 3.838]], "Si": [[2.742, 6.625, 1.105], [11.197, 5.835, 8.778], [9.385, 8.198, 8.427], [3.953, 0.719, 5.406], [5.963, 1.824, 3.696], [10.017, 11.315, 8.041], [6.843, 1.189, 6.665], [5.69, 7.78, 6.211], [4.48, 1.793, 0.963], [9.642, 2.459, 7.147], [7.366, 10.14, 7.578], [7.176, 5.934, 4.213], [11.3, 9.595, 5.693], [10.446, 6.065, 6.519], [9.352, 1.848, 10.323], [7.076, 3.906, 10.156], [7.539, 1.956, 1.127], [5.709, 4.817, 7.524], [3.026, 9.201, 5.696], [8.036, 6.66, 10.77], [8.359, 9.801, 10.766], [4.739, 10.385, 7.887], [0.852, 11.236, 4.059], [5.889, 8.973, 11.152], [0.433, 8.359, 10.823], [5.851, 5.463, 1.592], [6.323, 0.781, 9.962], [7.406, 8.228, 2.265], [8.587, 8.293, 5.312], [7.903, 5.875, 7.196], [0.329, 4.404, 0.299], [8.879, 11.352, 5.066], [5.881, 10.799, 1.446], [0.492, 8.402, 7.682], [3.394, 8.336, 9.909], [0.519, 2.815, 9.107], [3.558, 11.138, 10.625], [2.083, 10.902, 7.897], [4.907, 8.116, 3.22], [6.059, 7.57, 8.61], [9.247, 6.263, 3.187], [1.313, 6.519, 5.443], [6.163, 10.132, 4.626], [9.876, 9.674, 2.93], [2.893, 9.21, 1.258], [4.103, 2.884, 9.466], [5.211, 5.749, 10.541], [3.151, 6.57, 7.59], [1.912, 4.304, 2.879], [1.652, 7.976, 3.585]]}}, "structure_relaxed_by_dft": {"cubic_cell_side_angstrom": 11.354, "positions_angstrom": {"C": [[6.844, 5.358, 0.03], [4.384, 10.058, 0.589], [6.003, 1.239, 1.901], [5.807, 0.589, 5.107], [7.335, 6.983, 5.797], [3.41, 10.811, 6.605], [7.779, 9.911, 5.644], [10.456, 10.623, 4.43], [6.205, 9.587, 2.819], [6.208, 0.266, 8.139], [2.06, 7.878, 6.797], [6.239, 6.805, 2.846], [1.324, 5.491, 1.514], [5.396, 4.272, 9.312], [8.97, 8.108, 3.441], [7.577, 8.254, 0.373], [7.493, 2.134, 10.585], [5.03, 7.639, 10.167], [1.583, 9.604, 4.586], [2.18, 8.048, 11.275], [10.318, 1.709, 8.718], [5.92, 9.038, 7.586], [8.8, 0.867, 6.638], [3.243, 7.896, 2.463], [4.582, 1.362, 10.451], [4.145, 5.567, 0.7], [7.779, 7.065, 8.9], [0.301, 10.279, 7.426], [10.146, 7.98, 6.55], [11.059, 7.618, 9.213], [8.821, 9.903, 8.804], [0.192, 4.485, 9.811], [6.756, 10.664, 11.011], [4.932, 6.524, 7.383], [3.305, 10.015, 9.127], [4.739, 8.734, 4.98]], "H": [[1.311, 2.033, 10.096], [3.707, 4.569, 0.742], [8.859, 10.511, 2.283], [0.9, 4.192, 3.958], [6.762, 2.662, 6.669], [1.252, 2.91, 7.832], [3.392, 0.473, 4.014], [2.248, 2.987, 2.39], [2.805, 7.091, 9.074], [1.856, 10.207, 1.691], [7.195, 2.637, 3.922], [2.922, 3.544, 10.093], [8.294, 0.721, 3.913], [10.314, 4.533, 0.923], [1.013, 0.448, 2.681], [7.871, 3.294, 1.693], [8.835, 3.602, 7.218], [0.595, 7.884, 2.686], [9.622, 0.493, 10.927], [10.982, 9.568, 1.942], [9.414, 6.3, 10.974], [9.627, 10.056, 0.082], [3.519, 2.095, 5.787], [3.173, 4.881, 3.489], [4.456, 3.267, 1.038], [0.769, 3.027, 0.617], [6.582, 4.615, 4.592], [0.254, 9.813, 10.702], [10.827, 2.702, 6.175], [5.172, 3.929, 6.533], [1.925, 0.897, 8.457], [10.884, 7.83, 0.568], [3.286, 1.256, 1.533], [9.966, 2.781, 11.218], [2.489, 5.299, 7.945], [2.203, 0.12, 11.12], [3.724, 2.464, 8.075], [10.6, 5.741, 3.598], [0.525, 6.097, 1.957], [8.193, 4.346, 9.296], [8.707, 1.091, 1.502], [9.062, 5.969, 1.765], [1.194, 0.976, 5.033], [5.863, 4.175, 2.348], [2.534, 5.6, 5.605], [4.809, 2.754, 3.817]], "Si": [[2.718, 6.648, 1.106], [11.048, 5.778, 8.736], [9.326, 8.125, 8.427], [3.945, 0.733, 5.388], [5.975, 1.832, 3.694], [10.012, 11.265, 8.027], [6.844, 1.188, 6.658], [5.695, 7.773, 6.222], [4.517, 1.824, 0.933], [9.698, 2.408, 7.095], [7.363, 10.143, 7.581], [7.198, 5.918, 4.251], [11.335, 9.559, 5.643], [10.396, 5.91, 6.428], [9.347, 1.802, 10.307], [7.064, 3.925, 10.178], [7.567, 1.96, 1.132], [5.747, 4.855, 7.539], [3.023, 9.214, 5.723], [7.994, 6.673, 10.799], [8.351, 9.796, 10.764], [4.718, 10.399, 7.882], [0.843, 11.268, 4.049], [5.859, 8.985, 11.159], [0.38, 8.332, 10.818], [5.836, 5.463, 1.625], [6.315, 0.794, 9.96], [7.412, 8.223, 2.294], [8.596, 8.264, 5.332], [7.95, 5.89, 7.313], [0.304, 4.407, 0.306], [8.877, 11.328, 5.055], [5.885, 10.801, 1.457], [0.418, 8.388, 7.671], [3.333, 8.312, 9.891], [0.507, 2.79, 9.116], [3.558, 11.142, 10.609], [2.061, 10.902, 7.895], [4.922, 8.123, 3.228], [6.001, 7.606, 8.637], [9.269, 6.246, 3.21], [1.403, 6.607, 5.417], [6.163, 10.122, 4.643], [9.889, 9.645, 2.923], [2.875, 9.239, 1.248], [4.09, 2.899, 9.444], [5.189, 5.745, 10.565], [3.121, 6.582, 7.552], [1.922, 4.339, 2.886], [1.753, 8.009, 3.599]]}}, "notes_on_the_results": {"known_limit": "A later test found that the cells of amorphous Si₃₈H₃₅C₂₇ at 2.136 g/cm³ (a packing of 95) have partly unmixed. On average, H is 56% of the atoms in a cell's richer half and 15% in the other, where a random mix would give about 42% and 28%. The means over the cells may therefore depend on their size, and needn't be a uniform film's. "}, "run_times": ["melt and quenches on learned NEPs in LAMMPS, and an anneal on PET-MAD-S 1.6, 6 runs (131 to 132 atoms): 7,036 to 11,111 s each on 4 vCPUs (AMD EPYC).", "r²SCAN+rVV10 relaxation in VASP, 6 runs (131 to 132 atoms): 360 to 1,179 s each on 16 vCPUs (AMD EPYC, Intel Xeon).", "r²SCAN response to a field in VASP, 4 runs (131 to 132 atoms): 601 to 2,126 s each on 16 vCPUs (AMD EPYC, Intel Xeon).", "r²SCAN+rVV10 force constants in VASP, 4 runs (131 to 132 atoms): 485 to 924 s each on 16 vCPUs (AMD EPYC, Intel Xeon).", "r²SCAN+rVV10 elastic constants in VASP, 6 runs (131 to 132 atoms): 791 to 1,639 s each on 16 vCPUs (AMD EPYC).", "HSE06 levels in VASP, 4 runs (131 to 132 atoms): 86 to 151 s each on 16 vCPUs (AMD EPYC, Intel Xeon).", "r²SCAN optical spectrum in VASP, 4 runs (131 to 132 atoms): 421 to 594 s each on 16 vCPUs (AMD EPYC, Intel Xeon)."]}